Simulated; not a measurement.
{"formula": "BaCuMg2S4", "space_group": "Cmcm", "property": "relaxed structure and formation energy", "method": {"name": "r²SCAN", "program": "dft", "known_error": "On compounds other than oxides and halides in our tests, it missed measured formation enthalpies by 0.06 eV per atom and volumes by 1.6% on average. Its competing phases and elements may have used any of our builds. Put on one zero, their energies agreed within 0.13 meV per atom in nine of ten, but about one magnetic run in fifty ended in another state."}, "notes": ["A learned potential took the relaxation's first steps, and DFT finished it. No distortion of lower symmetry was looked for, except any that an order of spins or orbitals brings, so the crystal may be unstable against one.", "The hull is built from a list of measured and predicted phases of these elements, in the same method. Most of those were relaxed by a learned potential and then loosely by DFT, which in a few left the potential's cell as it was.", "In our tests the cohesive energies of 22 transition metals missed by 0.4 eV per atom on average, and a compound carries its elements' errors in proportion.", "The states at the Fermi level are averaged over about 0.1 eV.", "A label such as S1 counts that element's sites, in the structure's order.", "The formation energy is relative to bcc Ba, fcc Cu, hcp Mg and orthorhombic S₈.", "Our list of phases has no other structure of this formula, so none was compared."], "values": {"formation_energy_eV_per_atom": -1.418, "energy_above_hull_meV_per_atom": 103, "cohesive_energy_eV_per_atom": 4.06, "band_gap_eV": 0.0, "states_at_fermi_level_per_eV_per_atom": 0.52, "unenhanced_sommerfeld_coefficient_mJ_per_K2_per_mol_of_atoms": 1.22, "density_g_per_cm3": 3.79, "volume_Å3_per_atom": 20.68, "magnetic_order": "none", "dimensions_of_bonding": 3, "is_polar": false, "nearest_neighbours_Å": {"Cu–S": 2.25, "Mg–S": 2.6, "Ba–S": 3.1}, "neighbours": {"Ba": "8 S (2 at 3.10, 4 at 3.16 and 2 at 3.62 Å) and 3 Cu (2 at 3.53 and 1 at 3.61 Å) [1 more S at 4.14 Å]", "Cu": "4 S (2 at 2.25 and 2 at 2.27 Å) [CuS₄ tetrahedron, angles 107 to 117°]", "Mg": "6 S at 2.60 to 2.72 Å [MgS₆ octahedron, angles 81 to 100°]", "S1": "4 Mg at 2.62 Å and 2 Ba at 3.62 Å", "S2": "2 Cu at 2.25 Å (117° apart), 2 Mg at 2.72 Å and 2 Ba at 3.10 Å", "S3": "1 Cu at 2.27 Å, 3 Mg (1 at 2.60 and 2 at 2.68 Å) and 2 Ba at 3.16 Å"}, "shortest_distances_of_other_pairs_Å": {"Cu–Mg": 3.27, "Mg–Mg": 3.57, "Ba–Ba": 3.83, "Cu–Cu": 3.83}, "lowest_mixture_of_other_formulas": [{"formula": "MgS", "space_group": "Fm-3m", "share_of_atoms": 0.5, "formation_energy_eV_per_atom": -1.677, "structure_is_from": "the Materials Project"}, {"formula": "BaCuS2", "space_group": "P4/nmm", "share_of_atoms": 0.5, "formation_energy_eV_per_atom": -1.364, "structure_is_from": "the Materials Project"}], "energy_above_that_mixture_meV_per_atom": 103}, "structure": {"cell": {"a": 3.828, "b": 13.15, "c": 13.149}, "sites": [["Ba", "4c", 0, 0.1159, 0.25], ["Cu", "4c", 0, 0.841, 0.25], ["Mg", "8f", 0, 0.3742, 0.0512], ["S", "4a", 0, 0, 0], ["S", "4c", 0, 0.4308, 0.25], ["S", "8f", 0, 0.2565, 0.6077]], "relaxed_in": "r²SCAN", "before_relaxation": {"source": "a calculated one from the Alexandria database", "space_group": "Cmcm", "cell": {"a": 3.86, "b": 13.193, "c": 13.218}, "sites": [["Ba", "4c", 0, 0.117, 0.25], ["Cu", "4c", 0, 0.8418, 0.25], ["Mg", "8f", 0, 0.3746, 0.0518], ["S", "4a", 0, 0, 0], ["S", "4c", 0, 0.4315, 0.25], ["S", "8f", 0, 0.256, 0.607]]}}, "notes_on_the_results": {"notes": ["Through its 8 S, Ba shares faces with 2 Ba, edges with 3 Cu and 10 Mg, and corners with 2 Ba, 2 Cu and 4 Mg. Through its 4 S, Cu shares edges with 3 Ba and 4 Mg, and corners with 2 Ba, 2 Cu (Cu–S–Cu 117°) and 2 Mg. Through its 6 S, Mg shares edges with 5 Ba, 2 Cu and 5 Mg, and corners with 2 Ba, 1 Cu and 3 Mg (Mg–S–Mg 148 to 180°).", "No lower state came from starting with parallel or opposed spins. The first, coarse run had moments, which died in the relaxation."]}, "run_times": {"relaxation_and_ground_state": ["The learned potential PET-MAD, first guess at the structure, which DFT may not use (16 atoms): 11 s on 4 vCPUs (AMD EPYC).", "r²SCAN single point, 2 runs (16 atoms): 16 s (96 k-points, light settings) and 24 s (40 k-points, spin-polarised) on 4 vCPUs (AMD EPYC).", "r²SCAN single point, 8 runs: from 10 s (16 atoms, 96 k-points, spin-polarised, light settings) to 19 s (32 atoms, 48 k-points, spin-polarised, light settings) on 16 vCPUs (AMD EPYC), summing to 2.1 min.", "r²SCAN relaxation, 2 runs (16 atoms, 180 k-points, spin-polarised, 6 steps): 32 to 33 s each on 16 vCPUs (AMD EPYC).", "r²SCAN single point with band energies (16 atoms, 180 k-points, bands at 124 k-points): 19 s on 16 vCPUs (AMD EPYC).", "Together these used 59 vCPU-minutes."]}}